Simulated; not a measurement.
{"formula": "Ba2UBe2P4", "space_group": "C2/m", "property": "electric field gradients and quadrupole couplings", "method": {"name": "r²SCAN", "program": "dft", "known_error": "In our tests on 74 crystals, none a known magnet or with a U, 83 quadrupole couplings lay typically 10% from the measured ones, but small ones can be far off, and in four salts with nearly degenerate d orbitals Fe's Mössbauer splittings were mostly 1.6 to 3 times too large."}, "notes": ["The gradients are for atoms at rest. Vzz is the tensor's principal value of largest size. A coupling is the size of eQVzz/h, for the isotope's tabulated quadrupole moment Q (Stone, IAEA, INDC(NDS)-0833, 2021). A site's number counts its element's sites in the structure's order.", "Spin–orbit coupling is left out, which can move the gradients at and beside U. In our tests it moved some heavy elements' by next to nothing, and Bi's in Bi₂Se₃ by over half.", "The gradients are those of the magnetic state, whose order, uneven filling of the orbitals or slight distortion can give a site a gradient or an asymmetry that the structure's symmetry forbids. Where it makes a site's atoms differ, the largest is given. An NQR line leaves out the hyperfine field of that order, which would split it.", "The remaining notes are on the crystal's structure and ground state.", "A partly filled 5f shell has several states in r²SCAN, and a calculation can end in one that is up to 0.1 eV per atom above the lowest, with another gap and another ranking of the magnetic orders. In our tests, r²SCAN's volumes for metals with moments on uranium ran from 4% too small to 7% too large.", "DFT can miss strong correlation in the 5f bands of uranium, so the real states at the Fermi level may be quite different.", "r²SCAN can give a metal moments that are too large, or that the real one lacks, and can choose the wrong order."], "caution": "Some of these results are doubtful; see the notes after them.", "values": {"sites": {"Ba": {"Vzz_1e21_V_per_m2": -5.06, "asymmetry": 0.07, "Vzz_axis": "at 72° to its shortest bond (to P)", "isotope": "137Ba", "quadrupole_coupling_size_MHz": 28.9, "highest_NQR_line_MHz": 14.5}, "U": {"Vzz_1e21_V_per_m2": null}, "Be": {"Vzz_1e21_V_per_m2": 0.09, "asymmetry": 0.86, "isotope": "9Be", "quadrupole_coupling_size_MHz": 0.119, "highest_NQR_line_MHz": 0.066}, "P1": {"Vzz_1e21_V_per_m2": -2.95, "asymmetry": 0.06}, "P2": {"Vzz_1e21_V_per_m2": 3.61, "asymmetry": 0.03}}}, "structure": {"cell": {"a": 14.726, "b": 3.969, "c": 7.468, "beta": 110.6}, "sites": [["Ba", "4i", 0.1356, 0, 0.573], ["U", "2a", 0, 0, 0], ["Be", "4i", 0.3244, 0, 0.0199], ["P", "4i", 0.2037, 0, 0.1511], ["P", "4i", 0.4743, 0, 0.2353]], "relaxed_in": "r²SCAN", "starting_structure": "a calculated one from the Alexandria database"}, "ground_state": {"method": "r²SCAN", "program": "dft", "energy_above_hull_meV_per_atom": 17, "magnetic_order": "ferromagnetic", "kind_of_order_is_decided_in_this_method": false}, "notes_on_the_results": {"notes": ["In 10²¹ V/m², Vzz comes out as +34.6 (asymmetry 0.04) at U. That isn't given as a value, since the f shell may be partly filled, and this calculation can't be relied on for which of its orbitals are filled.", "At Be, P1 and P2, a coarser mesh of k-points may change the gradient by up to a quarter, or by 0.04 × 10²¹ V/m² where it is small.", "Where the asymmetry is near 1, Vzz's sign and axis say little.", "The remaining notes are on the crystal's structure and ground state.", "The ground state's moments on uranium are the spins alone, without the orbital moments that spin–orbit coupling brings. The real moments on uranium, and their order, may be quite different, and in many such metals they vanish.", "The magnetic order is undecided, since the lowest states are too close to rank with confidence.", "Spin–orbit coupling takes the ground state's density of states at the Fermi level from 0.16 to 0.20 per eV per atom."]}, "run_times": {"this_property": ["r²SCAN single point with electric field gradients, 2 runs (9 atoms, spin-polarised): 88 s (1,024 k-points) and 3.0 min (2,112 k-points) on 16 vCPUs (Intel Xeon)."]}}